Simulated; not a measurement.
{"material": "amorphous Al₀.₉Ba₀.₁O₁.₀₅N₀.₂₆ on GaN", "family": "amorphous insulators on GaN and silicon carbide", "design": {"channel": "GaN", "host": "Al", "guest": "Ba", "share": 0.1, "nitrogen": 0.2}, "what": "one periodic stack of amorphous Al₀.₉Ba₀.₁O₁.₀₅N₀.₂₆ and GaN(0001), with two interfaces", "formula": "Al51Ba6Ga120H18N137O66", "method": "Quenched from the melt with the learned potential PET-MAD, and partly relaxed in r²SCAN with the channel's inner planes held. The barriers use this stack's line-up, HSE06 edges for the channel, and dielectric-dependent PBE0 edges for the vibrating glass. The channel is two mirrored halves, whose backs are capped with hydrogen and face each other across a gap.", "check_against_measurements": {"summary": "Barriers for holes were compared with 18 photoemission values from three groups, mostly of simple oxides on GaN. A change of insulator within one group's values was 0.63 eV off, against 1.03 eV for predicting no change, but among the metal oxides alone it was hardly better than predicting no change. Barriers for electrons failed the same check (1.6 eV off, no better than no change), and oxynitrides, the interface's own dipole and the other properties are unchecked.", "properties": {"barrier for holes": {"bar": "missed, with an error in a change of 0.63 eV, where 0.5 was allowed and predicting no change gives 1.03", "least_change_taken_as_resolved": "0.65 eV"}}, "failed": {"barrier for electrons": "an error in a change of 1.63 eV, against a bar of 0.50 and 1.60 for predicting no change"}}, "known_limit": "Against 12 measured cases on GaN and SiC, ten of this method's conduction edges were within about 0.8 eV, as often high as low. MgO's was about 3 eV too low, and that of an oxide of Al and Ti 1.5 eV too high. So a change in the barrier for electrons between insulators was no better than predicting none.", "caveats": ["By our own rule, a cell is partly crystallised if its cations' strongest Bragg peak is over half a perfect crystal's. Glassy ones have 0.15 to 0.4 of it, and some lie between.", "The hybrid's gaps of these glasses can miss those of real films by about 2 eV either way. Silica's is 9.9 eV against a measured 8.9 (Afanas'ev and Stesmans, 2000), and MgO's barriers on GaN are 2.3 eV for holes and 0.1 for electrons, against a measured 1.2 and 2.8 (Supardan and colleagues, 2019)."], "against_photoemission": "This very pair wasn't compared. In the check's Al₂O₃ on GaN, the insulator's conduction edge over the channel's valence edge is 0.13 eV above the median of 3 series of measurements (whose values span 0.8 eV), and the barrier for holes is within 0.1 eV of the median of 2 series of measurements (whose values span 0.8 eV). Nitrogen moves the valence edge, and this design may miss by another amount.", "quench_ps": 13.8, "partly_crystallised": false, "strongest_bragg_peak_of_the_cations": 0.141, "barriers_ev": {"electrons": 2.397, "holes": -0.132}, "r2scan_gap_at_one_k_point_ev": 0.263, "largest_force_left_ev_angstrom": 0.126, "structure_from_learned_potential": {"lattice_angstrom": [[9.567, 5.524, 0.0], [-9.567, 5.524, 0.0], [0.0, 0.0, 47.809]], "sites_fractional": [["Ga", 0.9995, 0.502, 0.586], ["Ga", 0.1702, 0.8422, 0.5905], ["Ga", 0.9996, 0.9994, 0.5789], ["Ga", 0.1685, 0.3363, 0.5852], ["Ga", 0.3326, 0.6671, 0.5871], ["Ga", 0.3412, 0.1743, 0.587], ["Ga", 0.5038, 0.504, 0.5875], ["Ga", 0.6634, 0.8352, 0.5866], ["Ga", 0.4989, 0.0042, 0.5862], ["Ga", 0.6683, 0.3366, 0.5867], ["Ga", 0.8343, 0.6697, 0.5873], ["Ga", 0.837, 0.1746, 0.5883], ["N", 0.1673, 0.6728, 0.5754], ["N", 0.3339, 0.005, 0.5735], ["N", 0.17, 0.1679, 0.5738], ["N", 0.336, 0.5037, 0.5728], ["N", 0.4964, 0.8353, 0.5734], ["N", 0.5037, 0.3382, 0.5729], ["N", 0.6705, 0.6737, 0.5733], ["N", 0.8329, 0.003, 0.574], ["N", 0.6667, 0.1694, 0.5732], ["N", 0.8342, 0.5028, 0.5734], ["N", 0.0047, 0.8355, 0.5729], ["N", 0.0013, 0.3359, 0.5723], ["Ga", 0.1671, 0.6679, 0.5334], ["Ga", 0.3332, 0.0003, 0.5329], ["Ga", 0.1695, 0.1688, 0.5317], ["Ga", 0.3346, 0.5013, 0.5324], ["Ga", 0.4989, 0.8333, 0.5325], ["Ga", 0.5011, 0.3343, 0.5325], ["Ga", 0.6671, 0.6673, 0.5328], ["Ga", 0.8309, 0.0004, 0.532], ["Ga", 0.6665, 0.1673, 0.5327], ["Ga", 0.8331, 0.4998, 0.5326], ["Ga", 0.001, 0.8311, 0.5319], ["Ga", 0.9995, 0.3334, 0.5322], ["N", 0.0, 0.5, 0.5192], ["N", 0.1667, 0.8333, 0.5192], ["N", 0.0, 0.0, 0.5192], ["N", 0.1667, 0.3333, 0.5192], ["N", 0.3333, 0.6667, 0.5192], ["N", 0.3333, 0.1667, 0.5192], ["N", 0.5, 0.5, 0.5192], ["N", 0.6667, 0.8333, 0.5192], ["N", 0.5, 0.0, 0.5192], ["N", 0.6667, 0.3333, 0.5192], ["N", 0.8333, 0.6667, 0.5192], ["N", 0.8333, 0.1667, 0.5192], ["Ga", 0.0, 0.5, 0.4782], ["Ga", 0.1667, 0.8333, 0.4782], ["Ga", 0.0, 0.0, 0.4782], ["Ga", 0.1667, 0.3333, 0.4782], ["Ga", 0.3333, 0.6667, 0.4782], ["Ga", 0.3333, 0.1667, 0.4782], ["Ga", 0.5, 0.5, 0.4782], ["Ga", 0.6667, 0.8333, 0.4782], ["Ga", 0.5, 0.0, 0.4782], ["Ga", 0.6667, 0.3333, 0.4782], ["Ga", 0.8333, 0.6667, 0.4782], ["Ga", 0.8333, 0.1667, 0.4782], ["N", 0.1667, 0.6667, 0.4648], ["N", 0.3333, 1.0, 0.4648], ["N", 0.1667, 0.1667, 0.4648], ["N", 0.3333, 0.5, 0.4648], ["N", 0.5, 0.8333, 0.4648], ["N", 0.5, 0.3333, 0.4648], ["N", 0.6667, 0.6667, 0.4648], ["N", 0.8333, 1.0, 0.4648], ["N", 0.6667, 0.1667, 0.4648], ["N", 0.8333, 0.5, 0.4648], ["N", 0.0, 0.8333, 0.4648], ["N", 1.0, 0.3333, 0.4648], ["Ga", 0.1667, 0.6667, 0.4239], ["Ga", 0.3333, 1.0, 0.4239], ["Ga", 0.1667, 0.1667, 0.4239], ["Ga", 0.3333, 0.5, 0.4239], ["Ga", 0.5, 0.8333, 0.4239], ["Ga", 0.5, 0.3333, 0.4239], ["Ga", 0.6667, 0.6667, 0.4239], ["Ga", 0.8333, 1.0, 0.4239], ["Ga", 0.6667, 0.1667, 0.4239], ["Ga", 0.8333, 0.5, 0.4239], ["Ga", 0.0, 0.8333, 0.4239], ["Ga", 1.0, 0.3333, 0.4239], ["N", 0.0, 0.5, 0.4105], ["N", 0.1667, 0.8333, 0.4105], ["N", 0.0, 0.0, 0.4105], ["N", 0.1667, 0.3333, 0.4105], ["N", 0.3333, 0.6667, 0.4105], ["N", 0.3333, 0.1667, 0.4105], ["N", 0.5, 0.5, 0.4105], ["N", 0.6667, 0.8333, 0.4105], ["N", 0.5, 0.0, 0.4105], ["N", 0.6667, 0.3333, 0.4105], ["N", 0.8333, 0.6667, 0.4105], ["N", 0.8333, 0.1667, 0.4105], ["Ga", 0.0, 0.5, 0.3696], ["Ga", 0.1667, 0.8333, 0.3696], ["Ga", 0.0, 0.0, 0.3696], ["Ga", 0.1667, 0.3333, 0.3696], ["Ga", 0.3333, 0.6667, 0.3696], ["Ga", 0.3333, 0.1667, 0.3696], ["Ga", 0.5, 0.5, 0.3696], ["Ga", 0.6667, 0.8333, 0.3696], ["Ga", 0.5, 0.0, 0.3696], ["Ga", 0.6667, 0.3333, 0.3696], ["Ga", 0.8333, 0.6667, 0.3696], ["Ga", 0.8333, 0.1667, 0.3696], ["N", 0.1667, 0.6667, 0.3562], ["N", 0.3333, 1.0, 0.3562], ["N", 0.1667, 0.1667, 0.3562], ["N", 0.3333, 0.5, 0.3562], ["N", 0.5, 0.8333, 0.3562], ["N", 0.5, 0.3333, 0.3562], ["N", 0.6667, 0.6667, 0.3562], ["N", 0.8333, 1.0, 0.3562], ["N", 0.6667, 0.1667, 0.3562], ["N", 0.8333, 0.5, 0.3562], ["N", 0.0, 0.8333, 0.3562], ["N", 1.0, 0.3333, 0.3562], ["H", 0.3333, 1.0, 0.3349], ["H", 0.1667, 0.1667, 0.3349], ["H", 0.3333, 0.5, 0.3349], ["H", 0.5, 0.8333, 0.3349], ["H", 0.6667, 0.6667, 0.3349], ["H", 0.6667, 0.1667, 0.3349], ["H", 0.8333, 0.5, 0.3349], ["H", 0.0, 0.8333, 0.3349], ["H", 1.0, 0.3333, 0.3349], ["Ga", 0.0032, 0.498, 0.0014], ["Ga", 0.1581, 0.8232, 0.9992], ["Ga", 0.0067, 0.9978, 0.9977], ["Ga", 0.1658, 0.3309, 0.9989], ["Ga", 0.3334, 0.6657, 0.0004], ["Ga", 0.3316, 0.1593, 0.9994], ["Ga", 0.4915, 0.4933, 0.998], ["Ga", 0.6724, 0.8289, 0.999], ["Ga", 0.4952, 0.9925, 0.0071], ["Ga", 0.6673, 0.3332, 0.0082], ["Ga", 0.8291, 0.6617, 0.9963], ["Ga", 0.8386, 0.1636, 0.0018], ["N", 0.1663, 0.6646, 0.0146], ["N", 0.3279, 0.9899, 0.0139], ["N", 0.1689, 0.1645, 0.0134], ["N", 0.3321, 0.4994, 0.0136], ["N", 0.507, 0.832, 0.0134], ["N", 0.4976, 0.3287, 0.0133], ["N", 0.6607, 0.6581, 0.0122], ["N", 0.8362, 0.9953, 0.0131], ["N", 0.6658, 0.1626, 0.0127], ["N", 0.8351, 0.4989, 0.0134], ["N", 0.9957, 0.8277, 0.013], ["N", 0.9984, 0.3307, 0.0148], ["Ga", 0.1671, 0.6672, 0.0546], ["Ga", 0.3301, 0.9984, 0.0551], ["Ga", 0.1658, 0.1662, 0.0538], ["Ga", 0.3329, 0.4994, 0.054], ["Ga", 0.5011, 0.8306, 0.055], ["Ga", 0.497, 0.3333, 0.0549], ["Ga", 0.6661, 0.665, 0.0533], ["Ga", 0.8344, 0.9982, 0.054], ["Ga", 0.6681, 0.1659, 0.056], ["Ga", 0.8366, 0.5036, 0.055], ["Ga", 0.9992, 0.833, 0.0535], ["Ga", 0.0013, 0.3338, 0.0548], ["N", 0.0, 0.5, 0.0677], ["N", 0.1667, 0.8333, 0.0677], ["N", 0.0, 0.0, 0.0677], ["N", 0.1667, 0.3333, 0.0677], ["N", 0.3333, 0.6667, 0.0677], ["N", 0.3333, 0.1667, 0.0677], ["N", 0.5, 0.5, 0.0677], ["N", 0.6667, 0.8333, 0.0677], ["N", 0.5, 0.0, 0.0677], ["N", 0.6667, 0.3333, 0.0677], ["N", 0.8333, 0.6667, 0.0677], ["N", 0.8333, 0.1667, 0.0677], ["Ga", 0.0, 0.5, 0.1086], ["Ga", 0.1667, 0.8333, 0.1086], ["Ga", 0.0, 0.0, 0.1086], ["Ga", 0.1667, 0.3333, 0.1086], ["Ga", 0.3333, 0.6667, 0.1086], ["Ga", 0.3333, 0.1667, 0.1086], ["Ga", 0.5, 0.5, 0.1086], ["Ga", 0.6667, 0.8333, 0.1086], ["Ga", 0.5, 0.0, 0.1086], ["Ga", 0.6667, 0.3333, 0.1086], ["Ga", 0.8333, 0.6667, 0.1086], ["Ga", 0.8333, 0.1667, 0.1086], ["N", 0.1667, 0.6667, 0.122], ["N", 0.3333, 1.0, 0.122], ["N", 0.1667, 0.1667, 0.122], ["N", 0.3333, 0.5, 0.122], ["N", 0.5, 0.8333, 0.122], ["N", 0.5, 0.3333, 0.122], ["N", 0.6667, 0.6667, 0.122], ["N", 0.8333, 1.0, 0.122], ["N", 0.6667, 0.1667, 0.122], ["N", 0.8333, 0.5, 0.122], ["N", 0.0, 0.8333, 0.122], ["N", 1.0, 0.3333, 0.122], ["Ga", 0.1667, 0.6667, 0.163], ["Ga", 0.3333, 1.0, 0.163], ["Ga", 0.1667, 0.1667, 0.163], ["Ga", 0.3333, 0.5, 0.163], ["Ga", 0.5, 0.8333, 0.163], ["Ga", 0.5, 0.3333, 0.163], ["Ga", 0.6667, 0.6667, 0.163], ["Ga", 0.8333, 1.0, 0.163], ["Ga", 0.6667, 0.1667, 0.163], ["Ga", 0.8333, 0.5, 0.163], ["Ga", 0.0, 0.8333, 0.163], ["Ga", 1.0, 0.3333, 0.163], ["N", 0.0, 0.5, 0.1764], ["N", 0.1667, 0.8333, 0.1764], ["N", 0.0, 0.0, 0.1764], ["N", 0.1667, 0.3333, 0.1764], ["N", 0.3333, 0.6667, 0.1764], ["N", 0.3333, 0.1667, 0.1764], ["N", 0.5, 0.5, 0.1764], ["N", 0.6667, 0.8333, 0.1764], ["N", 0.5, 0.0, 0.1764], ["N", 0.6667, 0.3333, 0.1764], ["N", 0.8333, 0.6667, 0.1764], ["N", 0.8333, 0.1667, 0.1764], ["Ga", 0.0, 0.5, 0.2173], ["Ga", 0.1667, 0.8333, 0.2173], ["Ga", 0.0, 0.0, 0.2173], ["Ga", 0.1667, 0.3333, 0.2173], ["Ga", 0.3333, 0.6667, 0.2173], ["Ga", 0.3333, 0.1667, 0.2173], ["Ga", 0.5, 0.5, 0.2173], ["Ga", 0.6667, 0.8333, 0.2173], ["Ga", 0.5, 0.0, 0.2173], ["Ga", 0.6667, 0.3333, 0.2173], ["Ga", 0.8333, 0.6667, 0.2173], ["Ga", 0.8333, 0.1667, 0.2173], ["N", 0.1667, 0.6667, 0.2307], ["N", 0.3333, 1.0, 0.2307], ["N", 0.1667, 0.1667, 0.2307], ["N", 0.3333, 0.5, 0.2307], ["N", 0.5, 0.8333, 0.2307], ["N", 0.5, 0.3333, 0.2307], ["N", 0.6667, 0.6667, 0.2307], ["N", 0.8333, 1.0, 0.2307], ["N", 0.6667, 0.1667, 0.2307], ["N", 0.8333, 0.5, 0.2307], ["N", 0.0, 0.8333, 0.2307], ["N", 1.0, 0.3333, 0.2307], ["H", 0.3333, 1.0, 0.252], ["H", 0.1667, 0.1667, 0.252], ["H", 0.3333, 0.5, 0.252], ["H", 0.5, 0.8333, 0.252], ["H", 0.6667, 0.6667, 0.252], ["H", 0.6667, 0.1667, 0.252], ["H", 0.8333, 0.5, 0.252], ["H", 0.0, 0.8333, 0.252], ["H", 1.0, 0.3333, 0.252], ["N", 0.0244, 0.1021, 0.8144], ["N", 0.0888, 0.5044, 0.8619], ["Al", 0.3699, 0.7438, 0.7595], ["Al", 0.1342, 0.4028, 0.8366], ["Al", 0.399, 0.921, 0.8455], ["N", 0.2553, 0.1246, 0.8658], ["O", 0.6986, 0.1479, 0.7336], ["O", 0.0543, 0.5645, 0.715], ["N", 0.5655, 0.8006, 0.7697], ["O", 0.9995, 0.4752, 0.625], ["Ba", 0.2929, 0.7576, 0.6843], ["N", 0.5192, 0.5117, 0.626], ["Al", 0.6936, 0.8546, 0.6784], ["O", 0.7219, 0.2003, 0.8207], ["N", 0.7707, 0.6046, 0.6844], ["O", 0.8369, 0.3681, 0.6763], ["O", 0.817, 0.1182, 0.7771], ["O", 0.8791, 0.6951, 0.6234], ["O", 0.0124, 0.3349, 0.8103], ["O", 0.6948, 0.5937, 0.7847], ["O", 0.7224, 0.8413, 0.869], ["Ba", 0.0501, 0.148, 0.661], ["O", 0.0331, 0.0359, 0.7463], ["O", 0.673, 0.3374, 0.7789], ["O", 0.581, 0.6906, 0.823], ["Al", 0.8297, 0.3375, 0.6391], ["Al", 0.6074, 0.8508, 0.8436], ["O", 0.22, 0.6627, 0.9142], ["O", 0.2776, 0.4806, 0.8135], ["Ba", 0.4529, 0.4194, 0.7679], ["Al", 0.0973, 0.1085, 0.8477], ["O", 0.3821, 0.195, 0.6262], ["Al", 0.2477, 0.5735, 0.8873], ["O", 0.5173, 0.0659, 0.7786], ["O", 0.2683, 0.4399, 0.9056], ["Ba", 0.5939, 0.3795, 0.9257], ["Al", 0.8766, 0.1471, 0.8153], ["O", 0.7143, 0.9626, 0.8163], ["Al", 0.4975, 0.6543, 0.6391], ["O", 0.4571, 0.4546, 0.9605], ["O", 0.4961, 0.0105, 0.6262], ["Al", 0.6401, 0.9825, 0.784], ["Al", 0.8029, 0.5221, 0.7899], ["N", 0.6679, 0.0045, 0.6752], ["Al", 0.54, 0.582, 0.879], ["O", 0.8519, 0.5277, 0.8279], ["O", 0.5493, 0.3431, 0.825], ["Ba", 0.4912, 0.8509, 0.9154], ["Al", 0.8403, 0.017, 0.8809], ["O", 0.8595, 0.7888, 0.9131], ["Al", 0.6175, 0.2427, 0.7454], ["O", 0.1425, 0.9341, 0.9174], ["O", 0.8578, 0.166, 0.9632], ["Al", 0.5742, 0.7561, 0.7314], ["O", 0.4272, 0.1579, 0.737], ["Al", 0.6914, 0.1613, 0.8564], ["N", 0.8599, 0.1709, 0.8618], ["Al", 0.9954, 0.4041, 0.6967], ["O", 0.1818, 0.3143, 0.759], ["Al", 0.9872, 0.8132, 0.941], ["N", 0.4182, 0.6447, 0.8676], ["Al", 0.1081, 0.1982, 0.7304], ["O", 0.4132, 0.7405, 0.7243], ["Al", 0.1344, 0.7961, 0.7877], ["O", 0.2039, 0.8907, 0.6273], ["Al", 0.3779, 0.1914, 0.6985], ["Ba", 0.884, 0.7633, 0.7322], ["O", 0.7014, 0.8475, 0.9593], ["N", 0.8172, 0.6548, 0.9578], ["O", 0.1285, 0.4484, 0.6724], ["O", 0.0079, 0.7621, 0.8674], ["Al", 0.9974, 0.3335, 0.9483], ["O", 0.6792, 0.352, 0.6271], ["Al", 0.1955, 0.0796, 0.9405], ["Al", 0.0759, 0.5802, 0.7511], ["O", 0.2965, 0.8845, 0.8745], ["O", 0.9752, 0.6379, 0.7729], ["O", 0.3365, 0.1228, 0.9629], ["Al", 0.5815, 0.207, 0.8063], ["Al", 0.5238, 0.3619, 0.641], ["O", 0.9786, 0.3996, 0.7611], ["Al", 0.7199, 0.4236, 0.691], ["O", 0.1178, 0.78, 0.9609], ["O", 0.3469, 0.0465, 0.6772], ["Al", 0.6935, 0.4514, 0.8481], ["N", 0.1512, 0.3336, 0.9608], ["Al", 0.6543, 0.0169, 0.6387], ["O", 0.3226, 0.6322, 0.6277], ["Al", 0.4026, 0.6372, 0.8289], ["Al", 0.0306, 0.6357, 0.846], ["Al", 0.1562, 0.4758, 0.6371], ["O", 0.4311, 0.8099, 0.8239], ["O", 0.9508, 0.3391, 0.9145], ["O", 0.2844, 0.2387, 0.9212], ["O", 0.8707, 0.8511, 0.7844], ["Al", 0.8569, 0.0144, 0.9476], ["O", 0.4453, 0.0886, 0.8315], ["Al", 0.856, 0.7819, 0.8759], ["Al", 0.0288, 0.0108, 0.7831], ["O", 0.1612, 0.3337, 0.6231], ["Al", 0.4401, 0.2241, 0.8531], ["O", 0.578, 0.5986, 0.7279], ["O", 0.7062, 0.3945, 0.7265], ["O", 0.6213, 0.8379, 0.6249], ["Al", 0.1299, 0.4058, 0.781], ["N", 0.255, 0.8196, 0.758], ["O", 0.2237, 0.5803, 0.7684], ["O", 0.5718, 0.9797, 0.8634], ["Al", 0.3549, 0.0323, 0.6408], ["O", 0.2294, 0.2089, 0.7048], ["N", 0.0111, 0.9912, 0.9575], ["Al", 0.8317, 0.7173, 0.6554], ["O", 0.6383, 0.2867, 0.8696], ["N", 0.953, 0.2232, 0.7143], ["O", 0.7099, 0.5963, 0.8678], ["Al", 0.7159, 0.7142, 0.9375], ["Al", 0.3396, 0.0083, 0.7618], ["O", 0.3337, 0.7115, 0.9641], ["O", 0.4557, 0.3885, 0.875], ["O", 0.8563, 0.8799, 0.6652], ["Al", 0.3015, 0.3937, 0.9399], ["Al", 0.5821, 0.554, 0.6916], ["O", 0.73, 0.8965, 0.7167], ["O", 0.1854, 0.9808, 0.7836], ["Al", 0.1693, 0.9309, 0.8807], ["O", 0.7936, 0.016, 0.9151], ["N", 0.5408, 0.6803, 0.6756], ["N", 0.5232, 0.3562, 0.6809], ["Al", 0.8736, 0.2327, 0.749], ["O", 0.5746, 0.6182, 0.9151], ["O", 0.1388, 0.2861, 0.8629], ["Al", 0.1694, 0.6578, 0.9485], ["Al", 0.2759, 0.2931, 0.8862], ["O", 0.9788, 0.9824, 0.8725], ["O", 0.1475, 0.7456, 0.821], ["Al", 0.9816, 0.3286, 0.8804], ["Al", 0.6937, 0.7538, 0.7929], ["O", 0.0232, 0.4974, 0.9627], ["Al", 0.7572, 0.0743, 0.7071], ["N", 0.8144, 0.1729, 0.6268]]}, "structure_after_r2scan": {"lattice_angstrom": [[9.567, 5.524, 0.0], [-9.567, 5.524, 0.0], [0.0, 0.0, 47.809]], "sites_fractional": [["Ga", 0.9988, 0.5014, 0.5862], ["Ga", 0.1696, 0.8424, 0.5903], ["Ga", 0.9997, 0.999, 0.5796], ["Ga", 0.1675, 0.3357, 0.5855], ["Ga", 0.3317, 0.6662, 0.5873], ["Ga", 0.3412, 0.174, 0.5872], ["Ga", 0.5026, 0.5029, 0.5876], ["Ga", 0.6626, 0.8344, 0.5869], ["Ga", 0.498, 0.0036, 0.5864], ["Ga", 0.6673, 0.3359, 0.587], ["Ga", 0.8335, 0.6697, 0.5876], ["Ga", 0.8355, 0.174, 0.5886], ["N", 0.1669, 0.6724, 0.5754], ["N", 0.3339, 0.0052, 0.5733], ["N", 0.1699, 0.1677, 0.5739], ["N", 0.3348, 0.5029, 0.5728], ["N", 0.4955, 0.8346, 0.5734], ["N", 0.5034, 0.3375, 0.5728], ["N", 0.6696, 0.6731, 0.5732], ["N", 0.8326, 0.0026, 0.5741], ["N", 0.6654, 0.1689, 0.5731], ["N", 0.8334, 0.5026, 0.5736], ["N", 0.0039, 0.8349, 0.5729], ["N", 0.0002, 0.3354, 0.5723], ["Ga", 0.1671, 0.6679, 0.5336], ["Ga", 0.3334, 0.0004, 0.533], ["Ga", 0.1694, 0.1687, 0.532], ["Ga", 0.3344, 0.5012, 0.5326], ["Ga", 0.4986, 0.8333, 0.5327], ["Ga", 0.5011, 0.3343, 0.5326], ["Ga", 0.6671, 0.6673, 0.5329], ["Ga", 0.8309, 0.0005, 0.5323], ["Ga", 0.6662, 0.1672, 0.5329], ["Ga", 0.833, 0.4999, 0.5329], ["Ga", 0.0009, 0.8312, 0.5321], ["Ga", 0.9994, 0.3334, 0.5324], ["N", 0.0, 0.5, 0.5192], ["N", 0.1667, 0.8333, 0.5192], ["N", 0.0, 0.0, 0.5192], ["N", 0.1667, 0.3333, 0.5192], ["N", 0.3333, 0.6667, 0.5192], ["N", 0.3333, 0.1667, 0.5192], ["N", 0.5, 0.5, 0.5192], ["N", 0.6667, 0.8333, 0.5192], ["N", 0.5, 0.0, 0.5192], ["N", 0.6667, 0.3333, 0.5192], ["N", 0.8333, 0.6667, 0.5192], ["N", 0.8333, 0.1667, 0.5192], ["Ga", 0.0, 0.5, 0.4782], ["Ga", 0.1667, 0.8333, 0.4782], ["Ga", 0.0, 0.0, 0.4782], ["Ga", 0.1667, 0.3333, 0.4782], ["Ga", 0.3333, 0.6667, 0.4782], ["Ga", 0.3333, 0.1667, 0.4782], ["Ga", 0.5, 0.5, 0.4782], ["Ga", 0.6667, 0.8333, 0.4782], ["Ga", 0.5, 0.0, 0.4782], ["Ga", 0.6667, 0.3333, 0.4782], ["Ga", 0.8333, 0.6667, 0.4782], ["Ga", 0.8333, 0.1667, 0.4782], ["N", 0.1667, 0.6667, 0.4648], ["N", 0.3333, 1.0, 0.4648], ["N", 0.1667, 0.1667, 0.4648], ["N", 0.3333, 0.5, 0.4648], ["N", 0.5, 0.8333, 0.4648], ["N", 0.5, 0.3333, 0.4648], ["N", 0.6667, 0.6667, 0.4648], ["N", 0.8333, 1.0, 0.4648], ["N", 0.6667, 0.1667, 0.4648], ["N", 0.8333, 0.5, 0.4648], ["N", 0.0, 0.8333, 0.4648], ["N", 1.0, 0.3333, 0.4648], ["Ga", 0.1667, 0.6667, 0.4239], ["Ga", 0.3333, 1.0, 0.4239], ["Ga", 0.1667, 0.1667, 0.4239], ["Ga", 0.3333, 0.5, 0.4239], ["Ga", 0.5, 0.8333, 0.4239], ["Ga", 0.5, 0.3333, 0.4239], ["Ga", 0.6667, 0.6667, 0.4239], ["Ga", 0.8333, 1.0, 0.4239], ["Ga", 0.6667, 0.1667, 0.4239], ["Ga", 0.8333, 0.5, 0.4239], ["Ga", 0.0, 0.8333, 0.4239], ["Ga", 1.0, 0.3333, 0.4239], ["N", 0.0, 0.5, 0.4105], ["N", 0.1667, 0.8333, 0.4105], ["N", 0.0, 0.0, 0.4105], ["N", 0.1667, 0.3333, 0.4105], ["N", 0.3333, 0.6667, 0.4105], ["N", 0.3333, 0.1667, 0.4105], ["N", 0.5, 0.5, 0.4105], ["N", 0.6667, 0.8333, 0.4105], ["N", 0.5, 0.0, 0.4105], ["N", 0.6667, 0.3333, 0.4105], ["N", 0.8333, 0.6667, 0.4105], ["N", 0.8333, 0.1667, 0.4105], ["Ga", 0.0, 0.5, 0.3696], ["Ga", 0.1667, 0.8333, 0.3696], ["Ga", 0.0, 0.0, 0.3696], ["Ga", 0.1667, 0.3333, 0.3696], ["Ga", 0.3333, 0.6667, 0.3696], ["Ga", 0.3333, 0.1667, 0.3696], ["Ga", 0.5, 0.5, 0.3696], ["Ga", 0.6667, 0.8333, 0.3696], ["Ga", 0.5, 0.0, 0.3696], ["Ga", 0.6667, 0.3333, 0.3696], ["Ga", 0.8333, 0.6667, 0.3696], ["Ga", 0.8333, 0.1667, 0.3696], ["N", 0.1667, 0.6667, 0.3562], ["N", 0.3333, 1.0, 0.3562], ["N", 0.1667, 0.1667, 0.3562], ["N", 0.3333, 0.5, 0.3562], ["N", 0.5, 0.8333, 0.3562], ["N", 0.5, 0.3333, 0.3562], ["N", 0.6667, 0.6667, 0.3562], ["N", 0.8333, 1.0, 0.3562], ["N", 0.6667, 0.1667, 0.3562], ["N", 0.8333, 0.5, 0.3562], ["N", 0.0, 0.8333, 0.3562], ["N", 1.0, 0.3333, 0.3562], ["H", 0.3333, 1.0, 0.3349], ["H", 0.1667, 0.1667, 0.3349], ["H", 0.3333, 0.5, 0.3349], ["H", 0.5, 0.8333, 0.3349], ["H", 0.6667, 0.6667, 0.3349], ["H", 0.6667, 0.1667, 0.3349], ["H", 0.8333, 0.5, 0.3349], ["H", 0.0, 0.8333, 0.3349], ["H", 1.0, 0.3333, 0.3349], ["Ga", 0.0031, 0.4988, 0.001], ["Ga", 0.1576, 0.8237, 0.9989], ["Ga", 0.0068, 0.9992, 0.9976], ["Ga", 0.1665, 0.3321, 0.9988], ["Ga", 0.3328, 0.6663, 0.0001], ["Ga", 0.3309, 0.1595, 0.9992], ["Ga", 0.4918, 0.4946, 0.9977], ["Ga", 0.6722, 0.83, 0.9989], ["Ga", 0.4942, 0.9924, 0.0065], ["Ga", 0.6669, 0.3342, 0.0076], ["Ga", 0.829, 0.6632, 0.9959], ["Ga", 0.839, 0.1649, 0.0017], ["N", 0.1657, 0.6651, 0.0145], ["N", 0.3275, 0.9902, 0.0139], ["N", 0.169, 0.1655, 0.0134], ["N", 0.3326, 0.5006, 0.0136], ["N", 0.5067, 0.8324, 0.0134], ["N", 0.4973, 0.3292, 0.0131], ["N", 0.6608, 0.6594, 0.0123], ["N", 0.8362, 0.9966, 0.0132], ["N", 0.6654, 0.163, 0.0127], ["N", 0.8351, 0.4997, 0.0132], ["N", 0.9961, 0.8291, 0.013], ["N", 0.9988, 0.3319, 0.0148], ["Ga", 0.1669, 0.6673, 0.0544], ["Ga", 0.3298, 0.9983, 0.0548], ["Ga", 0.1657, 0.1663, 0.0536], ["Ga", 0.3329, 0.4997, 0.0538], ["Ga", 0.5011, 0.8307, 0.0547], ["Ga", 0.4969, 0.3334, 0.0546], ["Ga", 0.6659, 0.6652, 0.0531], ["Ga", 0.8345, 0.9984, 0.0539], ["Ga", 0.668, 0.1659, 0.0557], ["Ga", 0.8366, 0.5037, 0.0546], ["Ga", 0.9992, 0.8332, 0.0533], ["Ga", 0.0014, 0.3341, 0.0547], ["N", 0.0, 0.5, 0.0677], ["N", 0.1667, 0.8333, 0.0677], ["N", 0.0, 0.0, 0.0677], ["N", 0.1667, 0.3333, 0.0677], ["N", 0.3333, 0.6667, 0.0677], ["N", 0.3333, 0.1667, 0.0677], ["N", 0.5, 0.5, 0.0677], ["N", 0.6667, 0.8333, 0.0677], ["N", 0.5, 0.0, 0.0677], ["N", 0.6667, 0.3333, 0.0677], ["N", 0.8333, 0.6667, 0.0677], ["N", 0.8333, 0.1667, 0.0677], ["Ga", 0.0, 0.5, 0.1086], ["Ga", 0.1667, 0.8333, 0.1086], ["Ga", 0.0, 0.0, 0.1086], ["Ga", 0.1667, 0.3333, 0.1086], ["Ga", 0.3333, 0.6667, 0.1086], ["Ga", 0.3333, 0.1667, 0.1086], ["Ga", 0.5, 0.5, 0.1086], ["Ga", 0.6667, 0.8333, 0.1086], ["Ga", 0.5, 0.0, 0.1086], ["Ga", 0.6667, 0.3333, 0.1086], ["Ga", 0.8333, 0.6667, 0.1086], ["Ga", 0.8333, 0.1667, 0.1086], ["N", 0.1667, 0.6667, 0.122], ["N", 0.3333, 1.0, 0.122], ["N", 0.1667, 0.1667, 0.122], ["N", 0.3333, 0.5, 0.122], ["N", 0.5, 0.8333, 0.122], ["N", 0.5, 0.3333, 0.122], ["N", 0.6667, 0.6667, 0.122], ["N", 0.8333, 1.0, 0.122], ["N", 0.6667, 0.1667, 0.122], ["N", 0.8333, 0.5, 0.122], ["N", 0.0, 0.8333, 0.122], ["N", 1.0, 0.3333, 0.122], ["Ga", 0.1667, 0.6667, 0.163], ["Ga", 0.3333, 1.0, 0.163], ["Ga", 0.1667, 0.1667, 0.163], ["Ga", 0.3333, 0.5, 0.163], ["Ga", 0.5, 0.8333, 0.163], ["Ga", 0.5, 0.3333, 0.163], ["Ga", 0.6667, 0.6667, 0.163], ["Ga", 0.8333, 1.0, 0.163], ["Ga", 0.6667, 0.1667, 0.163], ["Ga", 0.8333, 0.5, 0.163], ["Ga", 0.0, 0.8333, 0.163], ["Ga", 1.0, 0.3333, 0.163], ["N", 0.0, 0.5, 0.1764], ["N", 0.1667, 0.8333, 0.1764], ["N", 0.0, 0.0, 0.1764], ["N", 0.1667, 0.3333, 0.1764], ["N", 0.3333, 0.6667, 0.1764], ["N", 0.3333, 0.1667, 0.1764], ["N", 0.5, 0.5, 0.1764], ["N", 0.6667, 0.8333, 0.1764], ["N", 0.5, 0.0, 0.1764], ["N", 0.6667, 0.3333, 0.1764], ["N", 0.8333, 0.6667, 0.1764], ["N", 0.8333, 0.1667, 0.1764], ["Ga", 0.0, 0.5, 0.2173], ["Ga", 0.1667, 0.8333, 0.2173], ["Ga", 0.0, 0.0, 0.2173], ["Ga", 0.1667, 0.3333, 0.2173], ["Ga", 0.3333, 0.6667, 0.2173], ["Ga", 0.3333, 0.1667, 0.2173], ["Ga", 0.5, 0.5, 0.2173], ["Ga", 0.6667, 0.8333, 0.2173], ["Ga", 0.5, 0.0, 0.2173], ["Ga", 0.6667, 0.3333, 0.2173], ["Ga", 0.8333, 0.6667, 0.2173], ["Ga", 0.8333, 0.1667, 0.2173], ["N", 0.1667, 0.6667, 0.2307], ["N", 0.3333, 1.0, 0.2307], ["N", 0.1667, 0.1667, 0.2307], ["N", 0.3333, 0.5, 0.2307], ["N", 0.5, 0.8333, 0.2307], ["N", 0.5, 0.3333, 0.2307], ["N", 0.6667, 0.6667, 0.2307], ["N", 0.8333, 1.0, 0.2307], ["N", 0.6667, 0.1667, 0.2307], ["N", 0.8333, 0.5, 0.2307], ["N", 0.0, 0.8333, 0.2307], ["N", 1.0, 0.3333, 0.2307], ["H", 0.3333, 1.0, 0.252], ["H", 0.1667, 0.1667, 0.252], ["H", 0.3333, 0.5, 0.252], ["H", 0.5, 0.8333, 0.252], ["H", 0.6667, 0.6667, 0.252], ["H", 0.6667, 0.1667, 0.252], ["H", 0.8333, 0.5, 0.252], ["H", 0.0, 0.8333, 0.252], ["H", 1.0, 0.3333, 0.252], ["N", 0.0311, 0.1157, 0.8142], ["N", 0.0883, 0.5064, 0.8618], ["Al", 0.3668, 0.7441, 0.7603], ["Al", 0.1339, 0.405, 0.8362], ["Al", 0.3983, 0.9251, 0.8455], ["N", 0.2543, 0.1291, 0.8659], ["O", 0.6956, 0.146, 0.7337], ["O", 0.0555, 0.5651, 0.7149], ["N", 0.5647, 0.801, 0.7706], ["O", 0.9979, 0.4737, 0.625], ["Ba", 0.2963, 0.7578, 0.6859], ["N", 0.5172, 0.5105, 0.6259], ["Al", 0.6887, 0.8528, 0.6791], ["O", 0.7225, 0.2042, 0.8211], ["N", 0.7697, 0.6053, 0.6849], ["O", 0.8366, 0.3688, 0.6764], ["O", 0.816, 0.1194, 0.7773], ["O", 0.8759, 0.6999, 0.6237], ["O", 0.0105, 0.3416, 0.8101], ["O", 0.6949, 0.5964, 0.785], ["O", 0.718, 0.8412, 0.8698], ["Ba", 0.0486, 0.1462, 0.6619], ["O", 0.029, 0.0373, 0.7473], ["O", 0.6737, 0.3413, 0.7792], ["O", 0.5813, 0.6934, 0.824], ["Al", 0.8281, 0.3373, 0.6396], ["Al", 0.6066, 0.8548, 0.8438], ["O", 0.2178, 0.6652, 0.914], ["O", 0.2802, 0.4831, 0.814], ["Ba", 0.4498, 0.4198, 0.7695], ["Al", 0.0962, 0.1124, 0.8477], ["O", 0.3835, 0.1957, 0.6261], ["Al", 0.2459, 0.5758, 0.8872], ["O", 0.5192, 0.0715, 0.7786], ["O", 0.2703, 0.4448, 0.9058], ["Ba", 0.599, 0.3887, 0.9233], ["Al", 0.8769, 0.1522, 0.8154], ["O", 0.7153, 0.9664, 0.8169], ["Al", 0.4957, 0.6527, 0.6393], ["O", 0.4591, 0.4582, 0.9603], ["O", 0.4929, 0.0088, 0.6262], ["Al", 0.6397, 0.9838, 0.7846], ["Al", 0.8028, 0.5248, 0.7901], ["N", 0.6606, 0.0013, 0.6756], ["Al", 0.541, 0.5889, 0.8786], ["O", 0.8507, 0.5307, 0.828], ["O", 0.5488, 0.347, 0.8251], ["Ba", 0.4947, 0.849, 0.9138], ["Al", 0.8381, 0.0181, 0.8809], ["O", 0.8587, 0.7921, 0.9132], ["Al", 0.6169, 0.2429, 0.7461], ["O", 0.1396, 0.9386, 0.9172], ["O", 0.8575, 0.1693, 0.9632], ["Al", 0.5728, 0.7547, 0.7328], ["O", 0.4264, 0.1606, 0.7373], ["Al", 0.6914, 0.1651, 0.8567], ["N", 0.8587, 0.1719, 0.8619], ["Al", 0.9939, 0.4032, 0.6971], ["O", 0.1813, 0.3186, 0.7584], ["Al", 0.9868, 0.8168, 0.9407], ["N", 0.4181, 0.6518, 0.868], ["Al", 0.1058, 0.1976, 0.7308], ["O", 0.41, 0.7334, 0.7254], ["Al", 0.135, 0.7986, 0.7877], ["O", 0.2022, 0.8946, 0.6268], ["Al", 0.3774, 0.1921, 0.6991], ["Ba", 0.8825, 0.7663, 0.7334], ["O", 0.7016, 0.8501, 0.9596], ["N", 0.817, 0.6573, 0.9576], ["O", 0.126, 0.4443, 0.6726], ["O", 0.0075, 0.7644, 0.8678], ["Al", 0.0001, 0.3356, 0.9481], ["O", 0.6787, 0.3525, 0.627], ["Al", 0.195, 0.0837, 0.9402], ["Al", 0.0718, 0.5788, 0.7511], ["O", 0.2968, 0.8893, 0.8747], ["O", 0.9744, 0.6394, 0.7729], ["O", 0.3338, 0.1205, 0.9629], ["Al", 0.5828, 0.2109, 0.8065], ["Al", 0.5239, 0.3632, 0.6416], ["O", 0.9749, 0.3983, 0.7605], ["Al", 0.7203, 0.4249, 0.6916], ["O", 0.1156, 0.7813, 0.9608], ["O", 0.3454, 0.0471, 0.6775], ["Al", 0.6926, 0.4547, 0.8482], ["N", 0.1533, 0.3363, 0.9609], ["Al", 0.6508, 0.0149, 0.6391], ["O", 0.3201, 0.6291, 0.6275], ["Al", 0.4022, 0.641, 0.8292], ["Al", 0.03, 0.638, 0.8461], ["Al", 0.1544, 0.4738, 0.6376], ["O", 0.4312, 0.8141, 0.824], ["O", 0.9572, 0.3388, 0.9142], ["O", 0.2866, 0.2429, 0.9213], ["O", 0.8717, 0.854, 0.7864], ["Al", 0.8562, 0.0171, 0.9475], ["O", 0.4451, 0.0925, 0.8316], ["Al", 0.8561, 0.7844, 0.8759], ["Al", 0.0294, 0.0142, 0.7842], ["O", 0.1572, 0.3311, 0.6231], ["Al", 0.4376, 0.2269, 0.8528], ["O", 0.5777, 0.5984, 0.7286], ["O", 0.7075, 0.3926, 0.7267], ["O", 0.6175, 0.8364, 0.6248], ["Al", 0.1255, 0.406, 0.7806], ["N", 0.2573, 0.8249, 0.7582], ["O", 0.2187, 0.5822, 0.7694], ["O", 0.5706, 0.9834, 0.8636], ["Al", 0.3535, 0.0329, 0.6412], ["O", 0.2253, 0.2043, 0.7051], ["N", 0.0105, 0.9945, 0.9575], ["Al", 0.8278, 0.7181, 0.656], ["O", 0.6381, 0.2909, 0.8698], ["N", 0.9496, 0.2205, 0.7141], ["O", 0.7103, 0.5988, 0.8684], ["Al", 0.7155, 0.717, 0.9374], ["Al", 0.3397, 0.012, 0.7624], ["O", 0.3323, 0.7149, 0.9642], ["O", 0.4553, 0.394, 0.8748], ["O", 0.8515, 0.8807, 0.6654], ["Al", 0.3036, 0.3977, 0.9396], ["Al", 0.581, 0.5541, 0.6924], ["O", 0.7255, 0.895, 0.717], ["O", 0.1856, 0.984, 0.7841], ["Al", 0.1687, 0.9344, 0.8805], ["O", 0.7922, 0.0177, 0.9152], ["N", 0.5383, 0.6781, 0.6756], ["N", 0.5226, 0.3568, 0.6813], ["Al", 0.8706, 0.2308, 0.7489], ["O", 0.5745, 0.6222, 0.9151], ["O", 0.1361, 0.2903, 0.8637], ["Al", 0.1688, 0.6607, 0.948], ["Al", 0.2757, 0.2968, 0.8861], ["O", 0.9759, 0.984, 0.8721], ["O", 0.1457, 0.7483, 0.8211], ["Al", 0.9859, 0.3282, 0.88], ["Al", 0.6936, 0.7555, 0.7937], ["O", 0.0219, 0.4984, 0.9623], ["Al", 0.7534, 0.0725, 0.7073], ["N", 0.8106, 0.1716, 0.6269]]}, "definitions": "The barrier for holes is the channel's valence edge less the insulator's, and that for electrons is the insulator's conduction edge less the channel's. By our own rule, the glass's valence edge passes over one filled level for every 20 anions, which in oxides usually puts it 0.2 to 0.7 eV under the highest, and with nitrogen can put it further. Its conduction edge passes over up to as many empty levels that are spread over fewer than ten atoms.", "run_times": ["r²SCAN and HSE06 on the channel's crystal (4 atoms): 11 s on 16 vCPUs (Intel Xeon).", "melt, quench and vibrations of the glass with PET-MAD, 6 runs (123 atoms): 1,304 to 2,643 s each on 4 vCPUs (AMD EPYC, Intel Xeon).", "r²SCAN relaxation of the glass in the DFT code, 6 runs (123 atoms): 203 to 426 s each on 16 vCPUs (AMD EPYC, Intel Xeon).", "levels of the glass in the DFT code, once with HSE06 and twice with dielectric-dependent PBE0, 6 runs (123 atoms): 145 to 244 s each on 16 vCPUs (AMD EPYC).", "melt and quench of the insulator on the channel with PET-MAD, 10 runs (308 atoms): 879 to 1,975 s each on 16 vCPUs (AMD EPYC, Intel Xeon).", "r²SCAN relaxation of the stack in the DFT code, 10 runs (398 atoms): 389 to 859 s each on 16 vCPUs (AMD EPYC, Intel Xeon)."]}